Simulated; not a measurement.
{"formula": "Sr2Co2Ge2C", "space_group": "C2/m", "property": "orbital make-up of the electronic states", "method": {"name": "r²SCAN, with Löwdin's projections of the states", "program": "our DFT code", "known_error": "In our tests on 61 crystals, our DFT code and VASP agreed within 0.05 eV on a centre and 1 point on a share nine times in ten, but another choice of orbitals often changes a share by 10 to 60% of itself, and typically moves a centre by 0.1 eV, or by 0.3 for an early metal's d and 0.7 for a metal's p."}, "notes": ["Our DFT code projects the states on free atoms' orbitals, made orthogonal by Löwdin's method, and our own script averages over energy, so counts and shares are approximate.", "A shell's centre is the mean energy of the middle 80% of its filled states, over all its element's atoms, and its marks are the means around their 10% and 90% points. Its count includes its share of the bonds, so a formally empty shell has one too.", "Energies are from the Fermi level, and states are counted down to −12 eV, or −17 for Ge 4s, Ge 4p and C 2p. A shell may have gaps between its marks, so its centre is a mean and needn't be a level. Weight in a distant band can pull a mark far out, and the centre too.", "Densities of states are of both spins, and are converged to about 5%, except beside narrow peaks and in dips. Those at the Fermi level are averaged over about 0.1 eV, so beside a steep edge they take in its tail.", "The rest of the states lies in shells that aren't named, such as most elements' outer s, or in no orbital, as between the atoms. Most metals' empty p shells aren't projected on, so their neighbours' counts and shares take in part of that weight.", "The empty d shell of Sr is projected on for the shares, and not for the counts.", "The d shell of Sr is wide enough to take in part of the neighbours' states, so its weight at the Fermi level can be too high.", "The remaining notes are on the crystal's structure and ground state.", "r²SCAN puts the magnetic metals Cr, Fe and Co too low in energy beside many of their compounds, so one that has been made can seem unstable, most of all where that element is among its competing phases.", "r²SCAN can give a metal moments that are too large, or that the real one lacks, and can choose the wrong order."], "caution": "The crystal's structure or ground state is in some doubt; see the notes after the results.", "structure": {"cell": {"a": 11.182, "b": 4.102, "c": 7.274, "beta": 127.02}, "sites": [["Sr", "4i", 0.4437, 0, 0.6944], ["Co", "4i", 0.1798, 0, 0.0733], ["Ge", "4i", 0.1937, 0, 0.7626], ["C", "2a", 0, 0, 0]], "relaxed_in": "r²SCAN", "starting_structure": "a calculated one from the Alexandria database"}, "values": {"filled_shells": {"Co 3d": {"electrons_per_atom": 7.9, "centre_eV": -2.36, "lower_mark_eV": -4.3, "upper_mark_eV": -0.9}, "Ge 4s": {"electrons_per_atom": 1.6, "centre_eV": -8.71, "lower_mark_eV": -9.6, "upper_mark_eV": -5.4}, "Ge 4p": {"electrons_per_atom": 3.4, "centre_eV": -2.6, "lower_mark_eV": -4.3, "upper_mark_eV": -0.7}, "C 2p": {"electrons_per_atom": 3.4, "centre_eV": -3.71, "lower_mark_eV": -4.9, "upper_mark_eV": -1.4}}, "states_at_the_fermi_level_per_eV_per_atom": 0.47, "mean_states_per_eV_per_atom_in_ranges_from_the_fermi_level": {"−1.5 to 0 eV": 0.62, "−0.3 to 0 eV": 0.49, "0 to 0.3 eV": 0.44, "0 to 1.5 eV": 0.49}, "shares_at_the_fermi_level_percent": {"Co 3d": 42, "Ge 4p": 26, "Sr 4d": 20, "C 2p": 6, "Ge 4s": 1, "the rest": 5}, "states_at_the_fermi_level_per_eV_per_atom_of_its_element": {"Sr 4d": 0.32, "Co 3d": 0.68, "Ge 4s": 0.019, "Ge 4p": 0.42, "C 2p": 0.2}}, "ground_state": {"method": "r²SCAN", "program": "our DFT code", "energy_above_hull_meV_per_atom": 88, "magnetic_order": "antiferromagnetic"}, "notes_on_the_results": {"notes": ["Within 1.5 eV of the Fermi level the density of states, per eV and atom and averaged over about 0.1 eV, is highest (1.12) at the lower end of that range. Within 1.5 eV of the Fermi level it is lowest (0.34) at −0.50 eV.", "The remaining notes are on the crystal's structure and ground state.", "In its magnetic order, a distortion strains the crystal by up to 0.9% and shifts atoms by up to 0.04 Å, which is averaged out in the structure that is given."]}, "run_times": {"this_property": ["Our DFT code, r²SCAN single point with density of states, 2 runs (14 atoms, 210 k-points, 1,296-point k-mesh for the density of states, spin-polarised): 6.3 to 6.6 min each on 16 vCPUs (AMD EPYC).", "Of these, the runs added for the analysis of the shells (methods run: r²SCAN) used 1.8 vCPU-hours.", "Of these, the runs added for the analysis of the Fermi level (methods run: r²SCAN) used 1.7 vCPU-hours.", "A calculation may also rest on runs that weren't added for it."]}}